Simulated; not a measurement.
{"formula": "RbMgIn2Cl5", "space_group": "Immm", "property": "effective masses", "method": {"name": "r²SCAN+rVV10 without spin–orbit coupling or phonons, as the bare bands' conductivity masses, averaged over each edge's carriers at 300 K", "program": "The DFT code and BoltzTraP2 26.3.1", "known_error": "In our tests against HSE06 with spin–orbit coupling, r²SCAN's mean masses were 8% off for the electrons of 12 semiconductors and 13% off for the holes of nine, which were mostly too light."}, "notes": ["A carrier's mass is the harmonic mean over directions.", "The distance to the next band is the least at one k-point, among the states within 0.1 eV of the edge.", "Spin–orbit coupling on its heavy atoms can change the masses markedly.", "Coordinates of k are in the reciprocal axes of the conventional cell.", "The remaining notes are on the crystal's structure and ground state.", "The gap of a halide in r²SCAN+rVV10 is typically 25 to 35% too narrow, by our tests."], "structure": {"cell": {"a": 4.832, "b": 7.206, "c": 15.047}, "sites": [["Rb", "2a", 0, 0, 0], ["Mg", "2c", 0.5, 0.5, 0], ["In", "4j", 0.5, 0, 0.2952], ["Cl", "2d", 0.5, 0, 0.5], ["Cl", "8l", 0, 0.2438, 0.3813]], "relaxed_in": "r²SCAN+rVV10", "starting_structure": "a calculated one from the Alexandria database"}, "values": {"electron_mass_mₑ": 1.3, "electron_masses_by_direction_mₑ": {"along c": 1.2, "along a": 1.3, "along b": 1.3}, "electron_density_of_states_mass_mₑ": 2.0, "effective_density_of_conduction_states_at_300_K_per_cm3": 6.9e+19, "conduction_bottom_at": "near k = (0, 0.28, 1)", "distance_to_the_next_conduction_band_eV": 0.18, "hole_mass_mₑ": 1.0, "hole_masses_by_direction_mₑ": {"along c": 0.4, "along a": 3.6, "along b": 5.0}, "hole_density_of_states_mass_mₑ": 2.4, "effective_density_of_valence_states_at_300_K_per_cm3": 9.5e+19, "valence_top_at": "zone-boundary point k = (0, 0, 1)", "distance_to_the_next_valence_band_eV": 0.65}, "ground_state": {"method": "r²SCAN+rVV10", "program": "dft", "energy_above_hull_meV_per_atom": 62, "magnetic_order": "none"}, "run_times": {"this_property": ["r²SCAN+rVV10 single point with band energies, 2 runs (9 atoms, 48 k-points): 8 s (bands at 2 k-points) and 14 s (bands at 42 k-points) on 4 vCPUs (Intel Xeon).", "r²SCAN+rVV10 single point with band energies, 5 runs (9 atoms, 48 k-points): from 10 s (bands at 253 k-points) to 22 s (bands at 320 k-points) on 16 vCPUs (Intel Xeon), summing to 76 s.", "BoltzTraP2, band interpolation and Boltzmann transport (9 atoms, 4 bands, 751 irreducible k-points): 20 s on 4 vCPUs (Intel Xeon).", "Together these used 23 vCPU-minutes."]}}